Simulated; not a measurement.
{"material": "amorphous SiO₂/largely crystalline HfO₂ with an oxide layer of 75% B and 25% Hg", "family": "dipole layers between amorphous silica and largely crystalline hafnia", "design": {"dopant": "Hg", "codopant": "B", "share": 75}, "added_cations_1e14_per_cm2": {"B": 5.44, "Hg": 1.81}, "method": "Learned potentials made this structure. NEP89 quenched the two films, and PET-MAD relaxed them, and then, with every mass set to 25 u, melted the middle of the stack at 5000 K, held it at 3200 K for 4.5 ps, cooled it to 1400 K in 9 ps and then to 100 K, and relaxed it. r²SCAN at 500 eV (PAW, Γ point, dipole correction) then relaxed it for up to 12 steps, towards 0.12 eV/Å. Atoms tagged 0 stayed where the potentials put them, and those tagged 2 moved as one body. The undoped stacks' and crystalline oxides' values were calculated beforehand in the DFT code, with the same PAW files. A threshold shift is the vacuum step of a blank, which is the same stack with a layer of HfO₂, less this stack's.", "check_against_measurements": "This method missed its check: for six elements, differences between mean shifts were 0.32 V off, where 0.25 was allowed and predicting no change gives 0.44. That supports a large change's direction, and not its size. The other quantities are unchecked. No measured shift was compared for B. No measured shift was compared for Hg.", "limits": "There is no silicon channel, gate metal or fixed charge, and the layer was put at the interface by hand. The potentials have no explicit long-range electrostatics. PET-MAD's energies favour large dipoles more than r²SCAN's do, so it probably exaggerates differences between layers. The slab's free faces can set its gap. The melt's height is fixed by an assumed volume for each oxide, which the added thickness mostly repeats.", "note": "This is one small glass. Its step scatters from glass to glass by 0.6 to 1.2 V, depending on the layer, so only the mean of many is a prediction. A state's shares are as the DFT code divides it among the atoms, and another division would give other shares.", "zero_of_the_shifts": "The blank only adds HfO₂ to HfO₂, which should shift nothing, yet its vacuum step lies 0.26 ± 0.05 V from that of the stack with no layer, for an unknown cause. So the zero of these shifts is unsure by about that much, and those from the blank were mostly more negative than the measured ones.", "threshold_shift_of_all_cells_V": {"mean": -0.563, "standard_error": 0.1, "cells": 96, "mean_from_the_stack_with_no_layer": -0.303}, "r2SCAN": {"vacuum_step_hafnia_less_silica_eV": 0.074, "slab_gap_eV": 1.43, "highest_filled_state_shares": {"Si": 0.0, "O": 0.96, "Hf": 0.04, "B": 0.0, "Hg": 0.0}, "lowest_empty_state_shares": {"Si": 0.04, "O": 0.44, "Hf": 0.0, "B": 0.0, "Hg": 0.52}, "threshold_shift_V": -1.602, "largest_force_left_eV_per_angstrom": 0.118, "dopants": {"B": {"effective_coordination_number": 2.97, "oxygen_bond_angstrom": 1.38, "share_of_its_oxygens_on_Si": 0.39, "share_of_its_oxygens_on_Hf": 0.56}, "Hg": {"effective_coordination_number": 2.25, "oxygen_bond_angstrom": 2.137, "share_of_its_oxygens_on_Si": 0.8, "share_of_its_oxygens_on_Hf": 0.0}}, "Si_O_Si_bridges": 40, "oxygens_on_one_Si": 16, "O_O_bonds": 0}, "structure_from_the_learned_potentials": {"cell_angstrom": [10.5, 10.5, 29.0], "elements": "Si O O O O O O O O O Si O Si O O Si Si Si O O O O Si O O O O O Si O O Si O O O Si Si O O O O O O O O Si O Si O O Si Si Si O Si Si Si Si O O Si O O Si O O O Si O O Si O O O Hf Hf Hf O O Hf Hf O O O O Hf O O O Hf O O Hf O O O Hf O O Hf Hf Hf O Hf O O O O Hf O Hf O O O Hf Hf O O O O Hf O Hf O Hf O O O O Hf O O O O O O O Hf O O O O Hf Hf B Hg B O O O O O O B B O O O O Hg B B O", "tags": "1011111110001011000010010010010011111100010010001011111110001100110001112112111111112222111212121212212112212222211121222121221212221121112112221111111111111111111", "positions_angstrom": [[6.781, 4.349, 12.317], [1.604, 3.578, 8.768], [8.884, 1.622, 9.883], [2.319, 9.143, 14.679], [7.986, 5.064, 13.259], [8.178, 9.632, 9.941], [5.774, 9.613, 10.73], [4.69, 3.221, 17.519], [1.09, 2.172, 13.792], [5.848, 6.997, 9.131], [1.526, 3.075, 7.235], [8.261, 9.441, 5.504], [8.878, 2.803, 10.963], [1.726, 1.472, 7.17], [8.07, 9.875, 12.497], [8.568, 4.923, 14.831], [8.939, 3.014, 6.15], [4.393, 4.19, 7.177], [9.164, 0.213, 7.627], [5.529, 4.785, 6.119], [1.999, 3.131, 11.492], [5.599, 0.946, 6.333], [9.341, 0.075, 6.01], [10.103, 4.511, 14.503], [7.541, 5.536, 7.689], [2.897, 3.779, 6.572], [2.68, 10.398, 12.451], [0.413, 10.182, 5.748], [8.28, 0.438, 8.948], [1.274, 7.677, 9.89], [4.138, 5.215, 8.41], [7.196, 8.347, 6.136], [10.084, 3.772, 10.473], [6.975, 7.68, 11.774], [0.214, 9.513, 12.982], [1.806, 9.192, 13.117], [2.294, 8.545, 8.995], [6.125, 3.067, 12.973], [1.435, 9.415, 7.988], [3.192, 10.084, 6.1], [8.231, 4.339, 5.447], [9.063, 2.362, 12.489], [5.116, 2.912, 7.873], [6.744, 0.899, 8.663], [8.62, 6.883, 9.656], [7.1, 5.345, 6.129], [7.702, 2.66, 7.174], [7.386, 6.855, 8.632], [3.162, 9.259, 10.16], [7.171, 6.848, 5.449], [1.194, 3.948, 10.338], [4.289, 6.623, 9.101], [2.195, 3.176, 13.126], [7.556, 3.821, 10.968], [4.483, 10.177, 9.945], [7.263, 9.222, 11.237], [9.214, 9.624, 13.64], [1.708, 10.411, 6.731], [7.702, 8.119, 7.666], [9.097, 1.572, 5.358], [5.13, 2.038, 13.733], [5.261, 7.518, 13.484], [4.488, 10.1, 8.329], [6.295, 1.896, 7.471], [3.635, 6.589, 10.596], [2.161, 4.543, 13.988], [5.653, 8.899, 6.154], [4.717, 10.113, 6.719], [10.487, 3.394, 6.661], [1.305, 5.462, 10.975], [2.091, 6.873, 11.049], [3.364, 7.612, 8.193], [4.715, 5.928, 23.641], [5.566, 6.46, 16.335], [4.465, 7.668, 15.354], [6.154, 9.432, 22.115], [10.461, 2.595, 18.209], [7.972, 3.484, 15.364], [2.706, 2.479, 16.409], [7.475, 0.702, 19.512], [2.785, 7.443, 19.503], [0.64, 6.247, 16.279], [8.475, 2.316, 18.306], [6.447, 5.721, 19.887], [2.273, 5.93, 23.59], [0.903, 2.431, 22.109], [9.966, 9.43, 23.641], [5.039, 0.681, 21.823], [4.661, 9.351, 16.326], [6.563, 2.615, 16.869], [8.933, 9.99, 19.073], [10.288, 7.681, 21.826], [1.27, 4.426, 15.779], [5.04, 7.679, 21.828], [4.926, 0.562, 13.062], [10.289, 4.181, 21.825], [2.101, 0.534, 19.534], [2.273, 2.431, 23.582], [1.642, 7.88, 17.745], [8.819, 4.179, 23.218], [6.156, 2.43, 22.119], [7.704, 4.162, 19.555], [9.966, 5.93, 23.641], [10.39, 9.236, 18.134], [4.716, 7.743, 18.553], [5.039, 4.179, 21.827], [2.315, 0.678, 21.627], [9.22, 0.379, 14.667], [0.904, 5.931, 22.115], [2.273, 9.434, 23.588], [3.567, 4.178, 23.215], [7.524, 2.433, 23.597], [7.567, 4.176, 21.634], [8.883, 8.195, 14.361], [5.248, 5.803, 18.227], [9.688, 2.276, 14.371], [7.567, 0.686, 21.634], [0.992, 2.217, 19.916], [7.566, 7.68, 21.633], [4.714, 9.429, 23.639], [3.567, 0.678, 23.213], [3.423, 9.514, 19.576], [6.153, 5.929, 22.117], [6.862, 4.416, 17.753], [3.568, 7.679, 23.216], [7.524, 9.434, 23.588], [6.197, 9.73, 19.889], [2.317, 4.182, 21.629], [0.968, 9.341, 19.917], [8.818, 7.68, 23.217], [9.967, 2.429, 23.638], [10.288, 0.68, 21.823], [0.066, 2.774, 16.229], [3.602, 1.173, 18.201], [4.714, 2.428, 23.641], [6.584, 2.531, 20.024], [1.197, 4.339, 18.022], [4.936, 9.77, 18.279], [7.524, 5.931, 23.59], [9.353, 8.28, 16.7], [9.732, 4.472, 19.167], [2.316, 7.68, 21.633], [0.904, 9.43, 22.113], [8.82, 0.68, 23.218], [1.716, 6.965, 16.681], [2.47, 0.551, 15.53], [5.98, 6.985, 12.485], [3.512, 5.669, 19.123], [0.761, 0.539, 17.86], [5.837, 5.629, 12.108], [8.444, 6.283, 15.665], [3.647, 2.593, 13.468], [0.966, 6.069, 19.807], [3.681, 2.331, 17.39], [3.877, 0.498, 12.149], [4.099, 0.972, 10.855], [6.358, 0.8, 17.772], [2.895, 6.624, 16.095], [5.616, 1.946, 15.242], [8.966, 6.054, 11.44], [0.522, 5.057, 19.029], [8.928, 7.6, 15.614], [2.043, 7.704, 12.445]]}, "structure_after_r2SCAN": {"cell_angstrom": [10.5, 10.5, 29.0], "elements": "Si O O O O O O O O O Si O Si O O Si Si Si O O O O Si O O O O O Si O O Si O O O Si Si O O O O O O O O Si O Si O O Si Si Si O Si Si Si Si O O Si O O Si O O O Si O O Si O O O Hf Hf Hf O O Hf Hf O O O O Hf O O O Hf O O Hf O O O Hf O O Hf Hf Hf O Hf O O O O Hf O Hf O O O Hf Hf O O O O Hf O Hf O Hf O O O O Hf O O O O O O O Hf O O O O Hf Hf B Hg B O O O O O O B B O O O O Hg B B O", "tags": "1011111110001011000010010010010011111100010010001011111110001100110001112112111111112222111212121212212112212222211121222121221212221121112112221111111111111111111", "positions_angstrom": [[6.693, 4.252, 12.151], [1.604, 3.578, 8.768], [8.952, 1.632, 9.794], [2.135, 9.002, 14.637], [7.866, 4.947, 13.137], [8.156, 9.636, 9.936], [5.736, 9.567, 10.678], [4.666, 3.124, 17.347], [1.014, 1.978, 13.616], [5.848, 6.997, 9.131], [1.526, 3.075, 7.235], [8.261, 9.441, 5.504], [8.849, 2.797, 10.882], [1.726, 1.472, 7.17], [8.006, 9.772, 12.473], [8.522, 4.762, 14.672], [8.939, 3.014, 6.15], [4.393, 4.19, 7.177], [9.164, 0.213, 7.627], [5.529, 4.785, 6.119], [1.931, 2.954, 11.363], [5.599, 0.946, 6.333], [9.341, 0.075, 6.01], [10.053, 4.392, 14.288], [7.541, 5.536, 7.689], [2.897, 3.779, 6.572], [2.682, 10.266, 12.444], [0.413, 10.182, 5.748], [8.28, 0.438, 8.948], [1.272, 7.577, 9.831], [4.138, 5.215, 8.41], [7.196, 8.347, 6.136], [10.046, 3.811, 10.464], [6.901, 7.619, 11.693], [0.164, 9.441, 12.807], [1.736, 9.095, 13.056], [2.271, 8.495, 8.966], [6.004, 2.981, 12.785], [1.435, 9.415, 7.988], [3.192, 10.084, 6.1], [8.231, 4.339, 5.447], [8.96, 2.29, 12.387], [5.116, 2.912, 7.873], [6.744, 0.899, 8.663], [8.611, 6.868, 9.664], [7.1, 5.345, 6.129], [7.702, 2.66, 7.174], [7.386, 6.855, 8.632], [3.119, 9.216, 10.132], [7.171, 6.848, 5.449], [1.162, 3.902, 10.314], [4.293, 6.63, 9.077], [2.136, 2.969, 12.986], [7.497, 3.75, 10.817], [4.436, 10.138, 9.933], [7.21, 9.169, 11.194], [9.2, 9.479, 13.544], [1.708, 10.411, 6.731], [7.702, 8.119, 7.666], [9.097, 1.572, 5.358], [5.096, 1.91, 13.592], [5.09, 7.385, 13.267], [4.488, 10.1, 8.329], [6.295, 1.896, 7.471], [3.647, 6.602, 10.566], [2.14, 4.361, 13.788], [5.653, 8.899, 6.154], [4.717, 10.113, 6.719], [10.487, 3.394, 6.661], [1.381, 5.37, 10.974], [2.095, 6.804, 11.012], [3.369, 7.607, 8.152], [4.685, 5.749, 23.364], [5.452, 6.21, 16.036], [4.333, 7.446, 15.147], [6.124, 9.252, 21.837], [10.44, 2.448, 17.98], [7.964, 3.307, 15.19], [2.694, 2.379, 16.208], [7.441, 0.53, 19.257], [2.759, 7.289, 19.248], [0.488, 6.142, 16.075], [8.456, 2.16, 18.047], [6.395, 5.54, 19.632], [2.244, 5.751, 23.312], [0.874, 2.251, 21.832], [9.936, 9.251, 23.364], [5.009, 0.502, 21.546], [4.583, 9.14, 16.072], [6.543, 2.465, 16.714], [8.972, 9.919, 18.844], [10.258, 7.501, 21.549], [1.238, 4.355, 15.574], [5.01, 7.5, 21.55], [4.962, 0.41, 12.968], [10.26, 4.002, 21.548], [2.098, 0.366, 19.272], [2.244, 2.252, 23.305], [1.63, 7.738, 17.476], [8.79, 4.0, 22.941], [6.127, 2.251, 21.842], [7.686, 4.021, 19.308], [9.936, 5.75, 23.363], [10.37, 9.086, 17.896], [4.701, 7.547, 18.265], [5.01, 4.0, 21.549], [2.285, 0.499, 21.35], [9.21, 0.207, 14.599], [0.875, 5.752, 21.838], [2.244, 9.255, 23.31], [3.538, 3.999, 22.938], [7.495, 2.254, 23.32], [7.538, 3.996, 21.357], [8.951, 7.989, 14.168], [5.194, 5.596, 17.974], [9.64, 2.11, 14.244], [7.537, 0.506, 21.357], [0.969, 2.038, 19.649], [7.536, 7.501, 21.356], [4.685, 9.25, 23.361], [3.538, 0.499, 22.935], [3.412, 9.342, 19.287], [6.124, 5.75, 21.839], [6.87, 4.292, 17.498], [3.539, 7.499, 22.939], [7.494, 9.254, 23.31], [6.193, 9.532, 19.61], [2.288, 4.003, 21.351], [0.967, 9.165, 19.642], [8.789, 7.5, 22.94], [9.938, 2.25, 23.361], [10.258, 0.5, 21.546], [0.061, 2.668, 16.013], [3.599, 1.045, 17.965], [4.685, 2.248, 23.364], [6.562, 2.372, 19.721], [1.173, 4.209, 17.778], [4.929, 9.574, 18.012], [7.495, 5.752, 23.312], [9.253, 8.137, 16.523], [9.709, 4.323, 18.908], [2.287, 7.5, 21.355], [0.874, 9.251, 21.836], [8.79, 0.5, 22.94], [1.607, 6.808, 16.444], [2.396, 0.419, 15.446], [5.873, 6.886, 12.31], [3.455, 5.504, 18.872], [0.77, 0.374, 17.577], [5.78, 5.542, 11.892], [8.377, 6.123, 15.496], [3.571, 2.339, 13.307], [0.918, 5.946, 19.532], [3.66, 2.225, 17.188], [3.852, 0.395, 12.127], [4.033, 0.918, 10.837], [6.34, 0.601, 17.508], [2.748, 6.336, 15.84], [5.587, 1.86, 15.088], [8.908, 6.069, 11.481], [0.487, 4.922, 18.769], [8.902, 7.418, 15.445], [1.992, 7.607, 12.409]]}, "run_times": ["melt and quench of 2 cells with the learned potential PET-MAD, 64 runs (163 atoms): 2,008 to 6,392 s each on 4 vCPUs (AMD EPYC, Intel Xeon).", "r²SCAN relaxation, 120 runs (163 atoms): 135 to 1,587 s each on 16 vCPUs (AMD EPYC, Intel Xeon).", "HSE06 single point, 3 runs (163 atoms): 745 to 1,022 s each on 16 vCPUs (Intel Xeon)."]}